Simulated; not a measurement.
{"formula": "BaCuTaS4", "space_group": "P2_1/m", "property": "relaxed structure and formation energy", "method": {"name": "r²SCAN+rVV10", "program": "dft", "known_error": "On compounds with a large volume per atom in our tests, it missed measured formation enthalpies by 0.06 eV per atom and volumes by 1.7% on average. Its competing phases and elements may have used one too. Put on one zero, their energies agreed within 0.13 meV per atom in nine of ten, but about one magnetic run in fifty ended in another state."}, "notes": ["A learned potential took the relaxation's first steps, and DFT finished it. No distortion of lower symmetry was looked for, except any that an order of spins or orbitals brings, so the crystal may be unstable against one.", "The values with spin–orbit coupling rest on a further run, with no atom moved. All the others leave it out.", "The hull is built from a list of measured and predicted phases of these elements, in the same method. Most of those were relaxed by a learned potential and then loosely by DFT, which in a few left the potential's cell as it was.", "In our tests the cohesive energies of 22 transition metals missed by 0.4 eV per atom on average, and a compound carries its elements' errors in proportion.", "A label such as S1 counts that element's sites, in the structure's order.", "The formation energy is relative to bcc Ba, fcc Cu, bcc Ta and orthorhombic S₈.", "Our list of phases has no other structure of this formula, so none was compared.", "r²SCAN+rVV10 puts Cu's and Ag's filled d levels too high, so such a compound's gap is typically 0.6 to 1.1 eV too narrow, and can close."], "structure": {"cell": {"a": 5.49, "b": 7.136, "c": 9.16, "beta": 107.48}, "sites": [["Ba", "2e", 0.1905, 0.25, 0.355], ["Cu", "2e", 0.6507, 0.25, 0.7896], ["Ta", "2e", 0.1531, 0.25, 0.7921], ["S", "2e", 0.0059, 0.25, 0.9964], ["S", "2e", 0.7979, 0.25, 0.5767], ["S", "4f", 0.3885, 0.5074, 0.7795]], "relaxed_in": "r²SCAN+rVV10", "before_relaxation": {"source": "a calculated one from the Alexandria database", "space_group": "P2_1/m", "cell": {"a": 5.541, "b": 7.284, "c": 9.426, "beta": 106.34}, "sites": [["Ba", "2e", 0.1785, 0.25, 0.3364], ["Cu", "2e", 0.6511, 0.25, 0.7814], ["Ta", "2e", 0.1531, 0.25, 0.7825], ["S", "2e", 0.001, 0.25, 0.982], ["S", "2e", 0.807, 0.25, 0.5737], ["S", "4f", 0.3903, 0.5049, 0.776]]}}, "values": {"formation_energy_eV_per_atom": -1.332, "energy_above_hull_meV_per_atom": 68, "cohesive_energy_eV_per_atom": 5.19, "band_gap_eV": 1.49, "gap_is_direct": false, "least_direct_gap_eV": 1.84, "density_g_per_cm3": 4.95, "volume_Å3_per_atom": 24.45, "magnetic_order": "none", "formation_energy_with_spin_orbit_eV_per_atom": -1.33, "band_gap_with_spin_orbit_eV": 1.47, "least_direct_gap_with_spin_orbit_eV": 1.82, "dimensions_of_bonding": 3, "is_polar": false, "nearest_neighbours_Å": {"Ta–S": 2.25, "Cu–S": 2.27, "Ba–S": 3.13}, "neighbours": {"Ba": "9 S at 3.13 to 3.62 Å [2 more S at 4.14 Å]", "Cu": "4 S (1 at 2.27 and 3 at 2.32 Å) and 2 Ta at 2.74 and 2.75 Å [CuS₄ tetrahedron, angles 105 to 114°]", "Ta": "4 S (1 at 2.25, 2 at 2.27 and 1 at 2.32 Å) and 2 Cu at 2.74 and 2.75 Å [TaS₄ tetrahedron, angles 107 to 113°]", "S1": "1 Ta at 2.25 Å, 1 Cu at 2.27 Å (Ta–S–Cu 75°) and 1 Ba at 3.13 Å", "S2": "1 Ta at 2.32 Å, 1 Cu at 2.32 Å (Ta–S–Cu 73°) and 4 Ba (1 at 3.34, 1 at 3.38 and 2 at 3.62 Å)", "S3": "1 Ta at 2.27 Å, 1 Cu at 2.32 Å (Ta–S–Cu 73°) and 2 Ba at 3.40 and 3.50 Å"}, "shortest_distances_of_other_pairs_Å": {"Ba–Cu": 3.99}, "lowest_mixture_of_other_formulas": [{"formula": "Ba3Ta2S8", "space_group": "P2/m", "share_of_atoms": 0.619, "formation_energy_eV_per_atom": -1.834, "structure_is_from": "the Materials Project"}, {"formula": "Cu3TaS4", "space_group": "P-43m", "share_of_atoms": 0.381, "formation_energy_eV_per_atom": -0.695, "structure_is_from": "the Materials Project"}], "energy_above_that_mixture_meV_per_atom": 68}, "notes_on_the_results": {"notes": ["Through its 9 S, Ba shares faces with 2 Ba, edges with 4 Ba, 2 Cu and 2 Ta, and corners with 2 Ba, 5 Cu and 5 Ta. Through its 4 S, Cu shares edges with 2 Ba and 2 Ta, and corners with 5 Ba. Through its 4 S, Ta shares edges with 2 Ba and 2 Cu, and corners with 5 Ba.", "No moments survive from a start with parallel spins.", "The band gap is indirect, from the zone-boundary point k = (0.5, 0, 0) to the zone-boundary point k = (0, 0, 0.5). The least direct gap lies at a point near k = (0.39, 0, 0.22). Here k is in the reciprocal axes of the conventional cell."]}, "run_times": {"relaxation_and_ground_state": ["The learned potential PET-MAD, first guess at the structure, which DFT may not use (14 atoms): 11 s on 4 vCPUs (AMD EPYC).", "r²SCAN+rVV10 single point, 2 runs (14 atoms): 9 s (36 k-points, spin-polarised) and 11 s (120 k-points) on 16 vCPUs (AMD EPYC).", "r²SCAN+rVV10 single point (14 atoms, 24 k-points): 11 s on 4 vCPUs (AMD EPYC).", "r²SCAN+rVV10 relaxation (14 atoms, 36 k-points, 7 steps): 13 s on 16 vCPUs (AMD EPYC).", "r²SCAN+rVV10 single point with band energies, 2 runs (14 atoms, 36 k-points): 9 s (bands at 43 k-points) and 14 s (bands at 93 k-points) on 16 vCPUs (AMD EPYC).", "r²SCAN+rVV10+SOC single point with band energies (14 atoms, 24 k-points, bands at 15 k-points): 15 s on 16 vCPUs (AMD EPYC).", "Together these used 20 vCPU-minutes."]}}